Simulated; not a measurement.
{"formula": "CsRbGeO3", "space_group": "C2/m", "property": "band gap", "method": {"name": "HSE06, without phonons or spin–orbit coupling, but for the values that name the coupling", "program": "dft", "known_error": "In our tests on crystals other than halides to which it gave 4 to 6 eV, HSE06 missed 14 measured band gaps by 0.4 eV on average, nearly always too narrow, and 28 edges of absorption by as much, either way."}, "notes": ["Coordinates of k are in the reciprocal axes of the conventional cell."], "structure": {"cell": {"a": 11.945, "b": 6.232, "c": 8.507, "beta": 128.42}, "sites": [["Cs", "4i", 0.1896, 0, 0.7939], ["Rb", "4i", 0.4395, 0, 0.6654], ["Ge", "4i", 0.1233, 0, 0.1872], ["O", "4g", 0, 0.2058, 0], ["O", "4i", 0.1235, 0, 0.3891], ["O", "4i", 0.2853, 0, 0.2336]], "relaxed_in": "r²SCAN", "starting_structure": "a calculated one, made by putting other elements into a structure from the Materials Project or the Crystallography Open Database and relaxing it with the learned potential PET-OMat"}, "values": {"band_gap_eV": 5.09, "gap_type": "indirect, but nearly direct", "valence_top_at": "zone-boundary point k = (1, 0, −0.5)", "conduction_bottom_at": "Γ", "least_direct_gap_eV": 5.11, "least_direct_gap_at": "Γ", "band_gap_with_spin_orbit_eV": 5.09}, "ground_state": {"method": "r²SCAN", "program": "dft", "energy_above_hull_meV_per_atom": 2, "band_gap_eV": 4.06, "magnetic_order": "none"}, "notes_on_the_results": {"notes": ["Spin–orbit coupling doesn't change the gap in r²SCAN on this structure, and so is taken not to change HSE06's."]}, "run_times": {"this_property": ["HSE06 single point with band energies (12 atoms, 3×3×3 k-mesh, bands at 5 k-points): 8 s on 16 vCPUs (AMD EPYC).", "r²SCAN+SOC single point with band energies (12 atoms, 45 k-points, with a search for the band edges over many further k-points): 38 s on 16 vCPUs (Intel Xeon).", "Together these used 12 vCPU-minutes.", "Of these, the runs added for a study of the band edges with spin–orbit coupling (methods run: r²SCAN+SOC) used 10 vCPU-minutes.", "A calculation may also rest on runs that weren't added for it."]}}